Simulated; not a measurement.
{"formula": "C19H18FNO", "space_group": "P2_1", "property": "refractive index and optical absorption", "method": {"name": "r²SCAN+rVV10 by independent particles, moved to HSE06's gap, without excitons, local fields, phonons or spin–orbit coupling", "program": "dft", "known_error": "In our tests on three crystals of molecules or rare-gas atoms the refractive index was 6 to 9% too high, partly because their relaxed cells are denser than the measured ones."}, "notes": ["Local fields, which are strong in a molecule or a molecular ion, would lower the index most along its bonds, and can halve the birefringence, though they hardly changed a carbonate's.", "The onsets rest on HSE06's gap, which is too narrow in such crystals, and leave out excitons, which lower a real edge and so take back much of that error, or reverse it. In our two tests, that gap lay 0.3 and 0.4 eV above the measured edge of absorption.", "Coordinates of k are in the reciprocal axes of the conventional cell.", "The remaining notes are on the crystal's structure and ground state.", "In a crystal of molecules, the gap in r²SCAN+rVV10 was typically 35 to 45% narrower than by G₀W₀ in our tests."], "structure": {"cell": {"a": 7.723, "b": 10.284, "c": 9.175, "beta": 95.05}, "sites": [["C", "2a", 0.0039, 0, 0.3422], ["C", "2a", 0.0442, 0.3436, 0.9055], ["C", "2a", 0.0938, 0.9316, 0.109], ["C", "2a", 0.1173, 0.0097, 0.2335], ["C", "2a", 0.1335, 0.4122, 0.672], ["C", "2a", 0.1338, 0.426, 0.2858], ["C", "2a", 0.1539, 0.8942, 0.8468], ["C", "2a", 0.1572, 0.3338, 0.7957], ["C", "2a", 0.2083, 0.7843, 0.7878], ["C", "2a", 0.2238, 0.942, 0.9953], ["C", "2a", 0.2256, 0.6518, 0.3749], ["C", "2a", 0.2668, 0.5256, 0.3339], ["C", "2a", 0.3407, 0.6963, 0.8647], ["C", "2a", 0.3565, 0.7355, 0.4304], ["C", "2a", 0.3777, 0.7311, 0.026], ["C", "2a", 0.3963, 0.8777, 0.0443], ["C", "2a", 0.4292, 0.0703, 0.6015], ["C", "2a", 0.4405, 0.4859, 0.3448], ["C", "2a", 0.4713, 0.1945, 0.5557], ["H", "2a", 0.0214, 0.0633, 0.4369], ["H", "2a", 0.0226, 0.0672, 0.8116], ["H", "2a", 0.0643, 0.283, 1.0025], ["H", "2a", 0.0918, 0.6853, 0.3672], ["H", "2a", 0.1511, 0.7553, 0.6808], ["H", "2a", 0.2232, 0.4066, 0.588], ["H", "2a", 0.2215, 0.0804, 0.2441], ["H", "2a", 0.2645, 0.2656, 0.8077], ["H", "2a", 0.27, 0.6975, 0.0862], ["H", "2a", 0.2953, 0.5957, 0.8524], ["H", "2a", 0.2946, 0.0388, 0.5944], ["H", "2a", 0.3231, 0.8326, 0.4639], ["H", "2a", 0.3699, 0.2574, 0.5065], ["H", "2a", 0.4348, 0.9048, 0.1578], ["H", "2a", 0.4614, 0.7, 0.8094], ["H", "2a", 0.4708, 0.3882, 0.3112], ["H", "2a", 0.4948, 0.9152, 0.9761], ["H", "2a", 0.4939, 0.6813, 0.0729], ["O", "2a", 0.162, 0.3099, 0.3062], ["N", "2a", 0.0195, 0.9727, 0.7807], ["F", "2a", 0.2566, 0.0784, 0.9785]], "relaxed_in": "r²SCAN+rVV10", "starting_structure": "a measured one from the Crystallography Open Database"}, "values": {"refractive_index_at_long_wavelengths": 1.74, "electronic_permittivity": 3.04, "refractive_index_at_589_nm": 1.78, "refractive_index_at_589_nm_by_polarisation": {"along c": 1.69, "along b": 1.82, "perpendicular to the bc plane": 1.84}, "birefringence_at_long_wavelengths": 0.132, "birefringence_at_589_nm": 0.154, "abbe_number": 24, "onset_of_direct_absorption_at_1_per_μm_eV": 4.36, "onset_above_band_gap_eV": 0.0, "onset_of_direct_absorption_at_10_per_μm_eV": 4.38, "direct_absorption_at_589_nm_per_μm": 0, "efficiency_of_an_ideal_solar_cell_0.5_μm_thick_by_direct_absorption_percent": 0.0}, "ground_state": {"method": "r²SCAN+rVV10", "program": "dft", "energy_above_hull_meV_per_atom": 186, "magnetic_order": "none"}, "notes_on_the_results": {"notes": ["Every transition is moved up by 0.87 eV, which makes the least direct gap 4.36 eV, as in HSE06. That is also its band gap.", "The transition across r²SCAN+rVV10's least direct gap, at the zone-boundary point k = (0.5, 0, 0), is weak: its Kane energy 2|p|²/m is 0.18 eV, as a mean over polarisations. The first transition at that point whose mean Kane energy is 1 eV or more lies 1.14 eV higher. But absorption is strong just above that gap, so the transition across the least direct gap doesn't describe the edge.", "The polarisations' onsets lie close together: their spread, from where one reaches 1 per μm to where all do, is 0.06 eV.", "Up to 11 eV, the mean ε₂, smoothed by 0.1 eV, has peaks of 2.0 at 4.5 eV, 3.7 at 5.6 eV, 7.0 at 6.2 eV and 1.1 at 8.0 eV."]}, "run_times": {"this_property": ["HSE06 single point with band energies (80 atoms, 8 k-points, bands at 4 k-points): 59 s on 32 vCPUs (Intel Xeon).", "r²SCAN+rVV10 single point with independent-particle optics (80 atoms, 24 k-points, 295 bands, k·p interpolation between the k-points): 2.1 min on 16 vCPUs (Intel Xeon).", "r²SCAN+rVV10 single point with independent-particle optics (80 atoms, 24 k-points, 1 k-point for the optics, 109 empty bands): 2.0 min on 16 vCPUs (Intel Xeon).", "Together these used 97 vCPU-minutes."]}}